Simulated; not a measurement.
{"material": "amorphous As₂₄Sb₇Se₆₉", "nominal_atomic_percent": {"As": 24.0, "Sb": 7.0, "Se": 69.0}, "how_its_cells_were_made": "A learned potential (a NEP) cooled 6 melts of about 100 atoms (starting temperature 1200 K) at 0.7 K/ps, under 0.3 GPa, and another, PET-MAD, annealed them. VASP, in r²SCAN+rVV10 without spin, then relaxed each glass's atoms and volume at 0 K. The melts were cooled under a load, which was chosen to bring six trial glasses near their measured densities. So fast a quench leaves more disorder than a real glass has, and the composition may really crystallise or unmix.", "cell": "Number 6 of 6. One cell's values scatter about the glass's.", "atoms_in_the_cell": {"As": 25, "Sb": 7, "Se": 71}, "structure": {"method": "A learned potential's quench, last relaxed in r²SCAN+rVV10 by our DFT code.", "cubic_cell_side_angstrom": 14.536, "positions_angstrom": {"As": [[7.07, 3.37, 11.66], [8.47, 6.36, 3.51], [12.85, 3.22, 6.29], [9.37, 11.37, 12.46], [13.01, 12.57, 4.75], [11.57, 4.55, 2.93], [10.56, 0.32, 12.14], [3.81, 3.79, 11.7], [0.03, 1.56, 13.33], [2.11, 9.9, 10.36], [10.47, 1.89, 9.51], [5.15, 11.69, 9.23], [3.19, 7.03, 8.41], [11.55, 0.63, 1.15], [1.48, 6.26, 5.53], [7.84, 10.29, 6.53], [0.14, 5.15, 13.52], [10.59, 0.54, 6.13], [12.74, 4.35, 10.56], [8.26, 1.67, 0.05], [6.46, 5.52, 2.33], [1.64, 13.48, 10.96], [3.74, 0.62, 8.81], [10.96, 6.01, 7.76], [3.42, 6.94, 1.85]], "Sb": [[6.04, 13.54, 2.64], [10.84, 9.44, 8.56], [0.15, 11.44, 7.71], [2.74, 0.86, 3.06], [13.0, 11.21, 11.49], [3.73, 3.5, 5.38], [3.89, 9.96, 6.1]], "Se": [[0.92, 10.54, 12.36], [7.25, 14.21, 6.54], [13.24, 5.64, 8.59], [13.13, 7.15, 0.92], [10.59, 2.46, 14.45], [7.94, 10.63, 10.56], [0.56, 7.4, 3.62], [7.72, 5.26, 0.26], [6.11, 10.8, 5.0], [14.16, 13.27, 9.56], [13.24, 9.42, 9.64], [12.17, 1.59, 4.59], [9.87, 4.03, 10.25], [3.86, 0.84, 5.39], [2.44, 3.54, 3.21], [3.41, 12.11, 7.61], [2.21, 8.81, 2.74], [9.96, 2.56, 7.23], [5.62, 5.34, 11.55], [5.23, 1.98, 12.36], [0.58, 13.74, 13.11], [10.98, 9.66, 12.65], [2.68, 12.15, 1.16], [11.65, 8.02, 6.55], [4.14, 10.77, 11.25], [1.91, 3.45, 7.42], [10.2, 10.56, 1.51], [6.39, 3.42, 5.37], [10.01, 7.21, 9.62], [3.57, 12.46, 3.32], [8.35, 12.46, 7.58], [0.58, 4.37, 11.27], [4.79, 2.85, 8.78], [1.99, 1.27, 10.39], [10.32, 12.85, 10.74], [11.17, 6.82, 2.18], [3.36, 7.35, 13.96], [6.71, 8.53, 13.38], [7.27, 8.45, 11.1], [0.48, 2.03, 6.29], [13.33, 10.48, 3.53], [8.16, 0.43, 12.46], [5.67, 7.76, 2.03], [13.86, 1.34, 1.09], [1.38, 8.05, 7.2], [2.94, 4.15, 14.02], [3.83, 6.27, 5.22], [4.97, 1.18, 1.73], [12.9, 2.09, 9.77], [6.21, 12.19, 0.39], [12.21, 11.81, 6.92], [2.3, 1.89, 14.22], [12.48, 11.24, 1.51], [8.51, 14.33, 1.41], [12.6, 6.46, 13.23], [12.81, 5.23, 4.9], [8.63, 0.31, 4.72], [9.63, 10.02, 4.96], [0.69, 12.97, 5.57], [9.42, 11.78, 3.34], [4.38, 10.7, 0.47], [5.37, 13.97, 10.11], [7.4, 7.04, 5.55], [8.55, 7.4, 14.38], [11.44, 13.5, 13.92], [5.01, 8.64, 8.03], [7.1, 5.06, 6.81], [2.37, 7.51, 10.6], [7.1, 2.79, 9.27], [1.06, 7.41, 13.56], [9.36, 4.17, 3.88]]}}, "density": {"method": "The volume that VASP's r²SCAN+rVV10 gave after the learned potential's quench.", "known_error": "It was about 4% under the measured density in 32 chalcogenide glasses and films.", "g_per_cm3": 4.51}, "thermal_conductivity": {"method": "Calculated by the harmonic theory of Allen and Feldman, in r²SCAN+rVV10 without spin, by our plane-wave PAW DFT code. That relaxed the cell's atoms again at its volume, to 0.003 eV/Å, and found its force constants by perturbation theory, at 300 eV and Γ. They were interpolated to 4×4×4 wavevectors. The long-ranged forces of the Born charges are left out in this cell, where the filled and empty levels at that k-point, which may be a defect's, lie within 0.5 eV, and the levels there are smeared by 0.05 eV. A mode's diffusivity sums its couplings to the others by the heat flux, and we gave that sum's delta function a Gaussian's standard deviation of 0.35 meV, which is four spacings of the lower half of the modes. The modes have Bose–Einstein statistics, and the structure is frozen at every temperature. Anharmonicity, the long free paths of sound waves, any electrons' heat and a film's interfaces are left out.", "known_error": "It usually reads low, and it failed its check on changes. For about 35 chalcogenide glasses and films at room temperature, it gave a median of about 0.75 of the measured value, and 0.6 to 1.15 for eight in ten. Most bulk selenides read about 0.7, as did Ge₂Sb₂Te₅, the best-measured film, while one laboratory's films and two Te-rich glasses mostly read high. It followed the changes among bulk Ge–Ga–Se glasses, but among like tellurides it did worse than assuming none. Other temperatures are unchecked, and many such glasses soften or crystallise below 600 K.", "at_300_k_w_per_m_k": 0.136, "along_x_y_and_z_at_300_k_w_per_m_k": [0.158, 0.122, 0.129], "by_temperature_w_per_m_k": {"100 K": 0.124, "150 K": 0.131, "200 K": 0.134, "250 K": 0.135, "300 K": 0.136, "400 K": 0.137, "500 K": 0.137, "600 K": 0.138}}, "run_times": ["r²SCAN+rVV10 relaxation, perturbation theory and Allen–Feldman sums in our DFT code (103 atoms): 1,070 s on 16 vCPUs (AMD EPYC)."]}